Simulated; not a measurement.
{"film": "amorphous In–Ga–Zn oxide (In:Ga:Zn = 1:3:6)", "defect": "one added H", "method": "Plane-wave PAW DFT in VASP 6.6.1, with the potentials In_d, Ga_d_GW, Zn, O and H, at 450 eV, in a periodic amorphous cell of about 72 metal atoms, made self-consistent at the one k-point (¼, ¼, ¼). Each run begins with a rough one in PBEsol, which in a charged cell gives a BRMIX warning, as it starts from neutral atoms. Every run is a single point at a structure that r²SCAN relaxed in our DFT code, in a cell that a learned potential had quenched. A defect's structure is a minimum from a search about one site. It needn't be the lowest there, nor its charge the stable one. The cell has one defect for about 100 O, and a uniform background cancels any charge. Its O are matched to the perfect film's by the least movement, which also names any vacant site, and a distance from the defect is from the nearest of that site and its H. r²SCAN and LAK are meta-GGAs, and HSE06 is a screened hybrid. A quadrupole coupling, as NMR sees it, is C_Q = eQV_zz/h, where V_zz is the largest principal value in size of the electric field gradient at the nucleus, with the atoms at rest and no spin. η is that tensor's asymmetry, from 0 to 1, and near 1 the sign of C_Q means little. Q is 2.85783 for ²H, −25.58 for ¹⁷O, 772 for ¹¹⁵In, 107 for ⁷¹Ga and 122 for ⁶⁷Zn, in mb (Pyykkö, Mol. Phys. 116, 1328, 2018), the last good to 8%. The cores are frozen, so their polarisation is left out. The atoms described are any H, any hydroxyl's O, the nearest metal to any H on metal and, where electrons are trapped, the nearby metal or pair of metals whose spheres gain most s electrons in r²SCAN. Beside an H, those must also match the metals that hold the electrons in our DFT code. If that leaves no O or no metal, the most changed one is added, which is that within 4 Å whose 1s level the defect moves most, up or down. In, Ga and Zn count as bonded to O within 2.65, 2.35 and 2.5 Å, and to H within 2.45, 2.2 and 2.25, and H to O within 1.3.", "film's_making": "The film is modelled by 8 cubic, periodic and stoichiometric cells of 154 atoms, with no surface and no hydrogen of their own. A learned potential cooled each from a melt, at 10 K/ps from 1,900 to 700 K, at no pressure. r²SCAN relaxed the cells to zero pressure, though a cube keeps a shear stress of about 1 GPa, and aged them: it put a vacancy (neutral, and +2) or a proton at each O, or a hydride beside each metal atom, relaxed, undid that and relaxed again, and kept any form that was over 0.04 eV lower with no O–O or metal–metal bond. A wider search can still find lower ones. A sputtered or ALD film isn't made so, and its structure may differ.", "known_errors": "Against PySCF's r²SCAN with all electrons in 11 small molecules, the gradients at In, Ga and Zn were on average 10 to 12% too small with the usual potentials, and 2 to 4% with semicore ones, which free the next s and p shells. With either they were about 4% too small at O, and 3% too large at H. In four cells of amorphous InGaZnO₄, semicore potentials raised In's by 10%, Ga's by 9% and Zn's by 4%. No value here is corrected for that. In five defects' cells with the usual potentials, a cutoff of 600 eV or four k-points moved an element's in r²SCAN by under 1% on average. No larger cell was tried, and no second code has repeated a film.", "lab_check": "Against seven measured couplings of Zn, Ga and O in crystalline oxides and hydroxides, r²SCAN's median miss was 20%, which misses our bar of 15%, LAK's 20% and HSE06's 18%. r²SCAN's were 20 to 26% too small at three Ga, 43% at the one Zn, and up to 17% too large at three O. With semicore potentials, which we tried afterwards, its median miss was 18%. We found none at In or H, or in a film.", "series": "Quadrupole couplings: added H atoms in amorphous In–Ga–Zn oxide (In:Ga:Zn = 1:3:6)", "cell": {"name": "cell 5, site 100", "atoms_with_no_defect": "In7 Ga21 Zn42 O84", "side_Å": 12.36, "film's_density_g/cm³": 5.44}, "charge": "+1", "hydrogen_is": "a hydroxyl", "atoms_within_4_Å_of_the_defect_or_described_below,_by_their_numbers_in_this_cell,_xyz_in_Å": "H 154: 0.00 0.00 0.00; O 100: 0.80 -0.45 0.32; O 137: -0.99 1.40 -0.90; Ga 27: 2.12 -0.05 -1.07; Zn 32: 0.87 -2.42 0.00; Zn 59: -2.38 1.04 0.37; O 80: 1.94 1.84 -0.33; Ga 18: 0.22 2.69 -0.54; O 140: 1.21 -0.02 -2.67; O 128: -2.92 -1.01 0.19; Zn 34: -2.00 -2.06 -1.25; O 90: -0.21 -2.77 -1.53; O 114: -1.78 1.46 2.21; Ga 16: 2.37 1.69 1.48; Zn 49: -0.31 0.32 3.23; Zn 43: -1.45 0.95 -2.78; O 131: -1.37 -1.38 2.65; O 147: -1.57 -0.97 -2.82; O 78: 2.65 -1.94 -0.74; O 117: 0.91 2.01 2.66; O 95: 3.19 0.08 1.91; O 125: 0.09 -3.60 1.25; Zn 31: 0.17 -1.77 -3.38; Zn 48: -0.75 3.10 2.25; Ga 10: -3.08 -1.25 2.06; Zn 57: 2.46 -1.65 2.61", "nuclei": [{"nucleus": "²H of atom 154", "is": "a hydroxyl's H", "neighbours_(and_how_many_O_each_metal_has)": "nearest O at 0.976 and 1.94 Å; its O has Ga at 1.96 Å (5 O), Zn at 2.00 Å (4 O)", "C_Q_MHz": {"r²SCAN": 0.264, "LAK": 0.264, "HSE06": 0.265}, "η": {"r²SCAN": 0.03, "LAK": 0.03, "HSE06": 0.03}}, {"nucleus": "¹⁷O of atom 100", "is": "a hydroxyl's O", "neighbours_(and_how_many_O_each_metal_has)": "Ga at 1.96 Å (5 O), Zn at 2.00 Å (4 O); H at 0.976 Å", "from_the_defect_Å": 0.98, "in_the_perfect_film": "Ga at 1.94 Å (5 O), Zn at 2.04 Å (4 O), Zn at 2.19 Å (4 O), Zn at 2.22 Å (5 O)", "moved_from_there_Å": 0.3, "in_the_perfect_film_in_r²SCAN": {"C_Q_MHz": 3.21, "η": 0.63}, "C_Q_MHz": {"r²SCAN": -5.81, "LAK": -6.04, "HSE06": -5.87}, "η": {"r²SCAN": 0.54, "LAK": 0.5, "HSE06": 0.55}}, {"nucleus": "⁶⁷Zn of atom 57", "is": "the most changed metal within 4 Å", "neighbours": "O at 1.89, 1.98, 2.01 and 2.48 Å; nearest metal Ga at 2.90 Å", "from_the_defect_Å": 3.95, "in_the_perfect_film": "O at 2.00, 2.01, 2.01 and 2.19 Å; nearest metal Zn at 2.68 Å", "moved_from_there_Å": 0.7, "in_the_perfect_film_in_r²SCAN": {"C_Q_MHz": 19.3, "η": 0.51}, "C_Q_MHz": {"r²SCAN": 39.7, "LAK": 40.5, "HSE06": 40.3}, "η": {"r²SCAN": 0.61, "LAK": 0.6, "HSE06": 0.66}}], "other_atoms_within_4_Å": {"columns": "the atom (and its neighbours), its distance from the defect in Å, C_Q in MHz in the perfect film in r²SCAN, the same here in r²SCAN, LAK and HSE06, and η here in r²SCAN", "rows": ["O 137 (GaZn2, was GaZn3) 1.94 4.15 4.75 4.46 4.87 0.47", "Ga 27 (5 O) 2.38 -10.5 8.4 8.4 8.8 0.59", "Zn 32 (4 O) 2.57 21.6 21.9 22.3 22.6 0.53", "Zn 59 (4 O) 2.62 16.6 16.2 16.6 16.7 0.48", "O 80 (Ga3Zn) 2.70 2.78 3.03 2.88 3.14 0.30", "Ga 18 (4 O) 2.75 17.7 18.8 18.9 19.8 0.93", "O 140 (Ga2Zn) 2.94 4.43 4.24 4.02 4.45 0.68", "O 128 (GaZn3) 3.09 2.86 -3.40 -3.21 -3.54 0.36", "Zn 34 (4 O, was 5 O) 3.13 16.5 15.2 15.4 15.7 0.79", "O 90 (InZn3) 3.17 -2.88 1.60 1.53 -1.71 0.93", "O 114 (Zn4) 3.19 1.77 -1.82 -1.78 -1.82 0.91", "Ga 16 (4 O) 3.26 14.4 13.2 13.2 13.7 0.73", "Zn 49 (5 O) 3.27 12.8 11.3 11.6 11.3 0.55", "Zn 43 (4 O, was 5 O) 3.28 -20.1 36.3 37.2 36.6 0.45", "O 131 (Ga2Zn) 3.29 6.15 6.14 5.76 6.35 0.14", "O 147 (Zn4) 3.37 1.16 2.22 2.17 2.28 0.44", "O 78 (InGaZn2) 3.37 2.19 1.81 1.65 1.91 0.79", "O 117 (Ga2Zn2) 3.46 3.64 3.33 3.25 3.44 0.59", "O 95 (Ga2Zn) 3.71 4.44 4.39 4.16 4.56 0.75", "O 125 (Ga2Zn) 3.81 -3.80 4.23 3.98 4.38 0.59", "Zn 31 (5 O) 3.82 -30.5 -27.2 -27.9 -28.2 0.43", "Zn 48 (4 O) 3.90 23.7 24.2 24.7 24.5 0.31", "Ga 10 (4 O) 3.91 -12.2 -13.3 -13.2 -13.8 0.47"]}, "run_times": ["r²SCAN ground state, with core levels and field gradients, in VASP, 2 runs (154 to 155 atoms): 549 to 559 s each on 16 vCPUs (AMD EPYC).", "LAK ground state, with core levels and field gradients, in VASP (155 atoms): 576 s on 16 vCPUs (AMD EPYC).", "HSE06 ground state, with core levels and field gradients, in VASP (155 atoms): 2,516 s on 16 vCPUs (AMD EPYC)."]}